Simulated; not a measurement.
{"formula": "RhPd2Cu", "space_group": "R3m", "property": "magnetic ground state among collinear orders", "method": {"name": "r²SCAN", "program": "dft", "known_error": "On metals with no moment on V to Ni or in an f shell in our tests, it told rightly whether a magnet has a net moment or is an antiferromagnet in 4 of 7, gave moments to 7 of 18 that have no magnetic order, and made weak magnets' moments several times too large. Its competing phases and elements may have used any of our builds. Put on one zero, their energies agreed within 0.13 meV per atom in nine of ten, but about one magnetic run in fifty ended in another state."}, "notes": ["The moments are spins alone, and a site's is that within a sphere whose radius is about 0.4 of its atom's shortest bond.", "A label such as Pd1 counts that element's sites, in the structure's order.", "r²SCAN can give a metal moments that are too large, or that the real one lacks, and can choose the wrong order."], "caution": "Some of these results are doubtful; see the notes after them.", "values": {"magnetic_order": "ferromagnetic", "kind_of_order_is_decided_in_this_method": false, "net_moment_μB_per_formula_unit": 1.54, "magnetisation_T": 0.32, "site_moments_μB": {"Rh": 1.01, "Pd1": 0.27, "Pd2": 0.28, "Cu": 0.04}, "spin_polarisation_at_fermi_level_percent": -21, "list_of_orders": [{"order": "spins opposed in none of the Rh–Rh pairs at 2.72 Å and all at 8.86 Å", "energy_meV_per_magnetic_atom": -2.9}, {"order": "parallel spins", "energy_meV_per_magnetic_atom": 0}, {"order": "spins opposed in none of the Rh–Rh pairs at 2.72 Å and half at 8.86 Å", "energy_meV_per_magnetic_atom": 3.8}, {"order": "spins opposed in 1/3 of the Rh–Rh pairs at 2.72 Å and 5/6 at 8.86 Å (0.5 μB on Rh)", "energy_meV_per_magnetic_atom": 35}]}, "structure": {"cell": {"a": 2.719, "c": 26.161}, "sites": [["Rh", "3a", 0, 0, 0], ["Pd", "3a", 0, 0, 0.2467], ["Pd", "3a", 0, 0, 0.4197], ["Cu", "3a", 0, 0, 0.833]], "relaxed_in": "r²SCAN", "starting_structure": "a calculated one from the Alexandria database"}, "ground_state": {"method": "r²SCAN", "program": "dft", "energy_above_hull_meV_per_atom": 92}, "notes_on_the_results": {"notes": ["By their coarse meshes of k-points, the list's energies can be several meV off.", "The polarisation is averaged over about 0.1 eV, and is negative since it favours the minority spin.", "The magnetic order is undecided, since the lowest states are too close to rank with confidence. One of them has opposed spins and no net moment, and the values are for another.", "This is the lowest state found from eight collinear starts. The list's distances and energies, per Rh, are from rougher runs with fewer k-points, on the structure relaxed from parallel spins. With the full k-points, and relaxed only where that promised a gain, the best other state lies 0.6 meV per Rh higher. The list leaves out further states, from +50 up.", "The ground state leaves out spin–orbit coupling, which is strong on Rh, and can change or remove the moments, and with them the order and any gap."]}}